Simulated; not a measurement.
{"formula": "Ca2MnZn3Ge4", "space_group": "P-4m2", "property": "relaxed structure and formation energy", "method": {"name": "r²SCAN", "program": "dft", "known_error": "On magnetic metals in our tests, it missed measured formation enthalpies by 0.08 eV per atom and volumes by 2% on average. Its competing phases and elements may have used any of our builds. Put on one zero, their energies agreed within 0.13 meV per atom in nine of ten, but about one magnetic run in fifty ended in another state."}, "notes": ["A learned potential took the relaxation's first steps, and DFT finished it. No distortion of lower symmetry was looked for, except any that an order of spins or orbitals brings, so the crystal may be unstable against one.", "The hull is built from a list of measured and predicted phases of these elements, in the same method. Most of those were relaxed by a learned potential and then loosely by DFT, which in a few left the potential's cell as it was.", "In our tests the cohesive energies of 22 transition metals missed by 0.4 eV per atom on average, and a compound carries its elements' errors in proportion.", "The states at the Fermi level are averaged over about 0.1 eV.", "A label such as Zn1 counts that element's sites, in the structure's order.", "Our list of phases has no other structure of this formula, so none was compared.", "r²SCAN can give a metal moments that are too large, or that the real one lacks, and can choose the wrong order."], "structure": {"cell": {"a": 4.229, "c": 10.708}, "sites": [["Ca", "2g", 0, 0.5, 0.2498], ["Mn", "1a", 0, 0, 0], ["Zn", "1b", 0.5, 0.5, 0], ["Zn", "2g", 0, 0.5, 0.6367], ["Ge", "1c", 0.5, 0.5, 0.5], ["Ge", "1d", 0, 0, 0.5], ["Ge", "2g", 0, 0.5, 0.8628]], "relaxed_in": "r²SCAN", "before_relaxation": {"source": "a calculated one from the Alexandria database", "space_group": "P-4m2", "cell": {"a": 4.269, "c": 10.741}, "sites": [["Ca", "2g", 0, 0.5, 0.2497], ["Mn", "1a", 0, 0, 0], ["Zn", "1b", 0.5, 0.5, 0], ["Zn", "2g", 0, 0.5, 0.6377], ["Ge", "1c", 0.5, 0.5, 0.5], ["Ge", "1d", 0, 0, 0.5], ["Ge", "2g", 0, 0.5, 0.8664]]}}, "values": {"formation_energy_eV_per_atom": -0.404, "energy_above_hull_meV_per_atom": 19, "cohesive_energy_eV_per_atom": 3.14, "band_gap_eV": 0.0, "states_at_fermi_level_per_eV_per_atom": 0.14, "unenhanced_sommerfeld_coefficient_mJ_per_K2_per_mol_of_atoms": 0.33, "density_g_per_cm3": 5.39, "volume_Å3_per_atom": 19.15, "magnetic_order": "antiferromagnetic", "kind_of_order_is_decided_in_this_method": true, "net_moment_μB_per_formula_unit": 0.0, "dimensions_of_bonding": 3, "is_polar": false, "nearest_neighbours_Å": {"Zn–Ge": 2.42, "Mn–Ge": 2.57, "Ca–Ge": 3.22}, "neighbours": {"Ca": "8 Ge (4 at 3.22 and 4 at 3.41 Å), 6 Zn (4 at 3.23 and 2 at 3.41 Å) and 2 Mn at 3.41 Å", "Mn": "4 Ge at 2.57 Å, 4 Zn at 2.99 Å and 4 Ca at 3.41 Å", "Zn1": "4 Ge at 2.57 Å, 4 Mn at 2.99 Å and 4 Ca at 3.41 Å", "Zn2": "5 Ge (1 at 2.42 and 4 at 2.57 Å) and 4 Ca at 3.23 Å", "Ge1 and Ge2": "4 Zn at 2.57 Å, 4 Ge at 2.99 Å and 4 Ca at 3.41 Å [distorted cuboctahedron]", "Ge3": "3 Zn (1 at 2.42 and 2 at 2.57 Å), 2 Mn at 2.57 Å and 4 Ca at 3.22 Å"}, "lowest_mixture_of_other_formulas": [{"formula": "Ca2Zn6Ge3", "space_group": "P-62m", "share_of_atoms": 0.412, "formation_energy_eV_per_atom": -0.373, "structure_is_from": "OQMD"}, {"formula": "CaMn2Ge2", "space_group": "I4/mmm", "share_of_atoms": 0.25, "formation_energy_eV_per_atom": -0.516, "structure_is_from": "the Materials Project"}, {"formula": "CaZnGe", "space_group": "P6_3/mmc", "share_of_atoms": 0.225, "formation_energy_eV_per_atom": -0.624, "structure_is_from": "the Materials Project"}, {"formula": "Ge", "share_of_atoms": 0.113}], "energy_above_that_mixture_meV_per_atom": 19}, "notes_on_the_results": {"notes": ["The formation energy is relative to fcc Ca, antiferromagnetic δ-Mn (lower in r²SCAN than its usual form), hcp Zn and diamond Ge.", "It has no gap, as the valence and conduction bands overlap, by at least 0.59 eV."]}, "run_times": {"relaxation_and_ground_state": ["The learned potential PET-OMat, first guess at the structure, which DFT may not use (10 atoms): 6 s on 4 vCPUs (AMD EPYC).", "r²SCAN single point, 4 runs (10 atoms, spin-polarised): from 13 s (64 k-points) to 49 s (432 k-points) on 4 vCPUs (AMD EPYC), summing to 1.8 min.", "r²SCAN single point, 8 runs (spin-polarised): from 12 s (20 atoms, 128 k-points, light settings) to 67 s (40 atoms, 128 k-points) on 16 vCPUs (AMD EPYC), summing to 3.4 min.", "r²SCAN relaxation, 4 runs (spin-polarised): from 19 s (10 atoms, 196 k-points, 6 steps) to 2.2 min (40 atoms, 128 k-points, 6 steps) on 16 vCPUs (AMD EPYC), summing to 3.8 min.", "r²SCAN single point with band energies, 3 runs (20 atoms, 256 k-points, spin-polarised): from 43 s (bands at 36 k-points) to 66 s (bands at 60 k-points) on 16 vCPUs (AMD EPYC), summing to 2.5 min.", "Together these used 2.7 vCPU-hours."]}}